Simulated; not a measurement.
{"step": "CH2C(N)NH* → CH2C(N)N* + H*", "face": "NiSi(111)", "about": "Part of a network of reactions for the thermal atomic layer deposition of NiSi on itself. The slab was cut from the crystal at rev-vdW-DF2's lattice (a = 5.156, b = 3.364, c = 5.600 Å), and is 8.2 Å thick, with its lowest 57% of atoms held and Ni and Si outermost. In rev-vdW-DF2 it had the lowest surface energy, by only 1 to 3%, of 39 endings of 9 low-index faces that aren't polar, each in its smallest cell, at chemical potentials midway between those of the film's equilibria with its two neighbouring solids. In rev-vdW-DF2's tests of this slab with Cl, CO and an adatom, a finer k-mesh than the energies' moved an energy of adsorption by up to 0.01 eV (0.8%), a wider cell (where the site was the same) by 0.009 eV (0.7%), and more held layers by 0.03 eV (2.3%), where the percentages are of those energies' mean size.", "method": "Plane-wave PAW DFT in our DFT code. rev-vdW-DF2 made the structures and vibrations, from starts that learned potentials proposed, and r²SCAN+rVV10, optB88-vdW and RPBE are single points on those structures. optB88-vdW is close kin to rev-vdW-DF2, so their agreement shows little, and RPBE has no dispersion, so it binds large fragments too weakly. A star marks what is adsorbed. Each fragment is alone in its cell on a clean face, where a film that grows is crowded and rough. Energies are electronic, with no zero-point energy unless they say so. The slab is Ni42Si48, with its lowest 51 atoms held, in a cell of 1.16 nm² by 25 Å, with a dipole correction. Its k-mesh is 2×2 shifted for structures and 3×3 shifted for energies, which are extrapolated from a Gaussian smearing of 0.2 eV. Each energy had a search for lower electronic states. rev-vdW-DF2's also tested for a magnet, and the other methods have spin only where it found one. Wavenumbers are with the slab held still, so by the reduced mass the stretch of a bond to one of its atoms is too low, by up to about half where that atom is much the lighter. Reactants and products are each at their lowest found, and apart, from runs that aren't among those timed here. Atoms count as bonded within 1.22 times the sum of their covalent radii plus 0.1 Å, and hollows of different stacking aren't told apart.", "search": "The learned potential PET-MAD began 18 scans and 40 guesses with the bonds half made, and refined the lowest, which it also tried at 24 other places. Another learned potential climbed from 32 copies of the lowest tops. DFT tried 2 of the lowest paths, and a lower one may exist. Moves between sites and conformers are taken to be faster than the step. One calculator jumped between all these structures, which is the likely cause of any warning on its trajectory's energy.", "known_errors": ["Against 15 barriers of small molecules on Ru, Rh, Ir and NiAl, derived from measurements (three are those of functionals that match molecular beams, one of them RPBE), the mean absolute error was 0.41 eV (46% of the mean size) in rev-vdW-DF2, 0.50 (55%) in r²SCAN+rVV10, 0.35 (39%) in optB88-vdW and 0.16 (18%) in RPBE. On average rev-vdW-DF2 put the 7 from the gas 0.56 eV (77%) too low, the 5 splittings on the surface 0.29 eV (31%) too low and the 3 recombinations 0.28 eV (22%) too high. In rev-vdW-DF2, 29 differences between them of over 0.2 eV (0.87 on average) were 58% off, and 86% had the right sign. So rev-vdW-DF2 missed our pass mark (0.2 eV and 25%, with differences under 50% off and 85% right in sign). RPBE met it. Trends between faces are barely tested. No measured case had a halogen, a precursor or a large ligand, or was on Mo or a silicide.", "A random 162 steps were searched again on PET-MAD alone, about three times as hard and from another seed. In rev-vdW-DF2 its top was over 0.1 eV lower (about 14% of a typical barrier) in 24, and that much higher in 11. Only 10 of the lower ones were converged saddles that lead to the products, and those were at most 0.5 eV lower.", "As a test of the program alone, VASP made r²SCAN+rVV10 single points on the same structures for 1099 steps of smaller fragments without spin. Its barriers differed from our DFT code's by a mean 0.004 eV (0.6% of their mean size), and by at most 0.03."], "outcome": "The top is a saddle that was converged on DFT's forces, with a negative curvature along its mode. DFT relaxations from its two sides gave the structures before and after it. Those could stop at 0.05 eV/Å, so either may be a shelf and no true minimum.", "top_above_the_reactants_eV": {"rev-vdW-DF2": 1.47, "r²SCAN+rVV10": 1.41, "optB88-vdW": 1.5, "RPBE": 1.52, "range": "0.11 eV, 7% of their mean size (0.09 eV without RPBE)"}, "reaction_energy_eV": {"rev-vdW-DF2": 0.07, "r²SCAN+rVV10": -0.05, "optB88-vdW": 0.07, "RPBE": 0.27, "range": "0.32 eV, 278% of their mean size (0.12 eV without RPBE)", "signs": "differ"}, "rates": {"about": "By transition-state theory, at kT/h over the highest in free energy of the top and the two sides, with no tunnelling, diffusion or count of equivalent paths. Where two fragments meet, a constant is per site, and is to be multiplied by both coverages. The adsorbate's atoms vibrate harmonically on a rigid slab, with imaginary modes and those under 50 cm⁻¹ raised to that, which understates the entropy of what is loosely bound.", "°C": [200, 300, 400], "forward": {"rev-vdW-DF2_zero_point_change_to_the_top_eV": -0.2, "rev-vdW-DF2_prefactor_over_the_top_at_300_°C_per_s": "8.7e+12", "log10_rate_constant_per_s": {"rev-vdW-DF2": [-0.7, 1.8, 3.5], "r²SCAN+rVV10": [0.0, 2.3, 4.0], "optB88-vdW": [-1.0, 1.5, 3.2], "RPBE": [-1.1, 1.4, 3.1], "range": [1.1, 0.9, 0.9], "range_without_RPBE": [1.0, 0.8, 0.8]}}, "backward": {"rev-vdW-DF2_zero_point_change_to_the_top_eV": -0.06, "rev-vdW-DF2_prefactor_over_the_top_at_300_°C_per_s": "9.1e+12", "log10_rate_constant_per_s": {"rev-vdW-DF2": [-1.4, 1.2, 3.0], "r²SCAN+rVV10": [-1.9, 0.7, 2.6], "optB88-vdW": [-1.7, 0.9, 2.7], "RPBE": [0.3, 2.5, 4.1], "range": [2.2, 1.8, 1.5], "range_without_RPBE": [0.5, 0.5, 0.4]}}}, "in_rev-vdW-DF2": {"apart": {"CH2C(N)NH*": "C to 1 Si; N to 1 Ni and 1 Si; N to 1 Si", "CH2C(N)N*": "C to 1 Si; N to 1 Ni and 1 Si; N to 1 Ni and 2 Si", "H*": "H to 1 Si"}, "along_the_path": {"before": {"eV_against_the_top_on_the_structures_mesh": -1.17, "parting_N6–H7_Å": 1.03, "bonded": "C to 1 Si; N to 1 Ni and 1 Si; N to 1 Si"}, "top": {"eV_against_the_top_on_the_structures_mesh": 0.0, "parting_N6–H7_Å": 1.65, "bonded": "C to 1 Si; N to 1 Ni and 1 Si; N to 1 Si; H to 1 Ni and 1 Si"}, "after": {"eV_against_the_top_on_the_structures_mesh": -1.45, "parting_N6–H7_Å": 4.43, "bonded": "C to 1 Si; N to 1 Ni and 1 Si; N to 1 Ni and 2 Si; H to 1 Si"}}, "at_the_top": {"bonds_to_the_slab_Å": {"C1–Si(s)": [1.97], "N5–Si(s)": [1.72], "N5–Ni(s)": [1.95], "N6–Si(s)": [1.71], "H7–Ni(s)": [1.74], "H7–Si(s)": [1.79]}, "own_bonds_Å": {"C1–H2": 1.1, "C1–H3": 1.1, "C1–C4": 1.49, "C4–N5": 1.34, "C4–N6": 1.33}, "bader_charge_e": -2.58, "bader_charges_e": {"C1": -0.57, "H2": 0.05, "H3": 0.04, "C4": 1.02, "N5": -1.53, "N6": -1.5, "H7": -0.1}, "work_function_eV": {"clean": 4.92, "with_it": 4.75}, "d_band_centre_of_the_bonded_atoms_when_clean_eV": -2.02, "largest_move_of_a_slab_atom_Å": 1.16, "wavenumbers_cm-1": "990i 196 252 277 385 448 496 587 684 727 751 876 995 1030 1049 1106 1305 1350 1395 2968 3043", "structure_Å": "C1 0.00 0.00 1.73; H2 0.57 0.68 2.38; H3 -0.09 -1.00 2.19; C4 -1.32 0.57 1.36; N5 -2.27 -0.23 0.86; N6 -1.54 1.89 1.37; H7 -3.12 1.78 0.92; Si(s) 0.94 -0.24 0.02; Si(s) -2.20 -1.59 -0.20; Ni(s) -3.78 0.54 -0.11; Si(s) -1.14 2.86 0.01; Si(s) -3.98 2.78 -0.29"}}, "notes_on_the_results": {"doubts": ["The top moves an atom of the slab by 1.16 Å, so it doesn't simply lie on the face as that was cut."]}, "run_times": ["a search for a fragment's poses with the learned potential PET-MAD (97 atoms): 758 s on 16 vCPUs (Intel Xeon).", "a search for a step's saddles with the learned potential PET-MAD (97 atoms): 934 s on 16 vCPUs (AMD EPYC).", "rev-vdW-DF2 search for a saddle and its ends in our DFT code, with the learned potential PET-MAD choosing the steps (97 atoms): 1,144 s on 16 vCPUs (Intel Xeon).", "rev-vdW-DF2 relaxation of a slab in our DFT code (90 atoms): 40 s on 16 vCPUs (AMD EPYC).", "rev-vdW-DF2 single point on a slab in our DFT code, with a search for lower electronic states, 3 runs (90 to 97 atoms): 27 to 399 s each on 16 vCPUs (AMD EPYC).", "r²SCAN+rVV10 single point on a slab in our DFT code, with a search for lower electronic states, 2 runs (90 to 97 atoms): 126 to 241 s each on 16 vCPUs (AMD EPYC, Intel Xeon).", "optB88-vdW single point on a slab in our DFT code, with a search for lower electronic states, 2 runs (90 to 97 atoms): 44 to 76 s each on 16 vCPUs (AMD EPYC).", "RPBE single point on a slab in our DFT code, with a search for lower electronic states, 2 runs (90 to 97 atoms): 29 to 59 s each on 16 vCPUs (AMD EPYC).", "searches for saddles and their ends with a learned potential, and not DFT (97 atoms): 13 s on one shared H100.", "rev-vdW-DF2 force constants of an adsorbate by finite differences in our DFT code, 2 runs (97 atoms): 271 to 403 s each on 16 vCPUs (AMD EPYC)."]}